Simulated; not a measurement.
{"material": "amorphous SiO₂/largely crystalline HfO₂ with an oxide layer of 75% Nb and 25% Te", "family": "dipole layers between amorphous silica and largely crystalline hafnia", "design": {"dopant": "Te", "codopant": "Nb", "share": 75}, "added_cations_1e14_per_cm2": {"Nb": 5.44, "Te": 1.81}, "method": "Learned potentials made this structure. NEP89 quenched the two films, and PET-MAD relaxed them, and then, with every mass set to 25 u, melted the middle of the stack at 5000 K, held it at 3200 K for 4.5 ps, cooled it to 1400 K in 9 ps and then to 100 K, and relaxed it. r²SCAN at 500 eV (PAW, Γ point, dipole correction) then relaxed it for up to 12 steps, towards 0.12 eV/Å. Atoms tagged 0 stayed where the potentials put them, and those tagged 2 moved as one body. The undoped stacks' and crystalline oxides' values were calculated beforehand in the DFT code, with the same PAW files. A threshold shift is the vacuum step of a blank, which is the same stack with a layer of HfO₂, less this stack's.", "check_against_measurements": "This method missed its check: for six elements, differences between mean shifts were 0.32 V off, where 0.25 was allowed and predicting no change gives 0.44. That supports a large change's direction, and not its size. The other quantities are unchecked. No measured shift was compared for Nb. No measured shift was compared for Te.", "limits": "There is no silicon channel, gate metal or fixed charge, and the layer was put at the interface by hand. The potentials have no explicit long-range electrostatics. PET-MAD's energies favour large dipoles more than r²SCAN's do, so it probably exaggerates differences between layers. The slab's free faces can set its gap. The melt's height is fixed by an assumed volume for each oxide, which the added thickness mostly repeats.", "note": "This is one small glass. Its step scatters from glass to glass by 0.6 to 1.2 V, depending on the layer, so only the mean of many is a prediction. A state's shares are as the DFT code divides it among the atoms, and another division would give other shares.", "zero_of_the_shifts": "The blank only adds HfO₂ to HfO₂, which should shift nothing, yet its vacuum step lies 0.26 ± 0.05 V from that of the stack with no layer, for an unknown cause. So the zero of these shifts is unsure by about that much, and those from the blank were mostly more negative than the measured ones.", "threshold_shift_of_all_cells_V": {"mean": -0.487, "standard_error": 0.064, "cells": 126, "mean_from_the_stack_with_no_layer": -0.21}, "r2SCAN": {"vacuum_step_hafnia_less_silica_eV": -0.435, "slab_gap_eV": 3.341, "highest_filled_state_shares": {"O": 0.95, "Si": 0.0, "Hf": 0.05, "Nb": 0.0, "Te": 0.0}, "lowest_empty_state_shares": {"O": 0.33, "Si": 0.01, "Hf": 0.01, "Nb": 0.59, "Te": 0.06}, "threshold_shift_V": -0.982, "largest_force_left_eV_per_angstrom": 0.107, "dopants": {"Nb": {"effective_coordination_number": 4.42, "oxygen_bond_angstrom": 1.904, "share_of_its_oxygens_on_Si": 0.25, "share_of_its_oxygens_on_Hf": 0.38}, "Te": {"effective_coordination_number": 2.96, "oxygen_bond_angstrom": 1.882, "share_of_its_oxygens_on_Si": 0.0, "share_of_its_oxygens_on_Hf": 0.33}}, "Si_O_Si_bridges": 45, "oxygens_on_one_Si": 6, "O_O_bonds": 0}, "structure_from_the_learned_potentials": {"cell_angstrom": [10.5, 10.5, 30.0], "elements": "O O O O O O Si O O O O O Si Si O O Si O O Si O O Si Si O O O Si O Si Si O O O O O Si O O O Si O O Si Si Si O Si Si Si Si Si O O Si Si O O O O O Si O O Si O O O O O O O Hf O Hf Hf O Hf Hf Hf O Hf O O O O O O O Hf Hf O Hf Hf O O O O Hf O O O Hf O O O O Hf O O O O O Hf O O O Hf Hf Hf O Hf O O O Hf Hf O O O O O O O O O O Hf Hf O O O Hf O O Nb O O O O O O Nb O O O O Nb O O Nb Te O Nb O O O O O Te Nb", "tags": "110111010000111101000011111101010110011010100010111110011111100110000001211121212222122121212111212211212112111221112111122221221122122221211122111111111111111111111111111", "positions_angstrom": [[10.301, 2.95, 11.042], [1.264, 9.185, 11.548], [5.738, 10.232, 6.346], [3.484, 5.77, 13.526], [1.893, 4.18, 12.056], [4.819, 2.024, 10.246], [6.43, 6.566, 7.574], [1.832, 6.741, 11.859], [1.25, 0.537, 7.459], [0.655, 1.933, 5.338], [3.642, 8.702, 6.784], [6.142, 5.999, 9.096], [7.174, 4.413, 12.45], [4.86, 6.433, 10.044], [10.078, 1.218, 9.112], [6.282, 9.608, 11.61], [0.728, 7.141, 7.975], [2.274, 1.952, 9.446], [9.621, 7.134, 5.428], [8.644, 1.46, 8.313], [10.139, 5.967, 7.732], [3.02, 0.403, 5.666], [2.842, 5.513, 12.05], [7.221, 0.219, 12.331], [6.033, 8.025, 13.691], [6.168, 1.441, 12.563], [9.805, 7.405, 11.427], [0.342, 3.766, 12.358], [0.461, 9.756, 5.233], [5.326, 8.475, 12.304], [0.999, 1.764, 8.496], [3.818, 5.375, 10.742], [2.16, 6.698, 7.323], [1.019, 7.465, 9.505], [6.507, 4.11, 18.976], [4.944, 6.432, 6.86], [1.363, 0.512, 5.842], [8.017, 2.426, 9.488], [7.808, 9.954, 13.673], [7.773, 0.113, 8.087], [3.644, 1.081, 9.618], [8.379, 9.39, 5.916], [8.135, 3.19, 12.088], [7.14, 9.61, 6.974], [4.124, 10.233, 6.723], [3.674, 7.267, 7.495], [7.737, 5.783, 11.797], [10.28, 2.947, 6.323], [0.846, 7.712, 11.067], [7.514, 8.407, 14.203], [2.635, 9.882, 12.052], [8.802, 2.283, 10.935], [10.05, 5.132, 12.767], [0.056, 8.493, 7.38], [9.87, 8.713, 5.927], [5.184, 2.459, 11.77], [2.188, 0.467, 13.15], [8.5, 0.76, 11.483], [5.762, 3.968, 11.819], [8.642, 7.343, 13.724], [0.568, 2.662, 13.543], [9.252, 5.818, 6.376], [8.962, 2.128, 6.861], [5.403, 7.256, 11.291], [9.076, 6.414, 12.461], [9.746, 4.379, 5.732], [3.961, 7.389, 9.09], [6.796, 8.162, 7.637], [7.65, 5.815, 6.782], [4.055, 0.388, 8.217], [0.745, 3.134, 7.639], [3.343, 10.471, 10.726], [5.181, 6.63, 23.237], [4.472, 5.547, 16.318], [5.043, 0.387, 19.368], [8.249, 5.238, 18.772], [5.18, 2.746, 24.71], [7.086, 8.138, 20.619], [3.43, 4.043, 24.34], [1.667, 0.334, 19.405], [1.681, 2.747, 24.712], [6.932, 9.294, 24.338], [10.431, 0.264, 22.952], [6.93, 2.793, 22.756], [0.507, 2.202, 16.374], [5.183, 7.999, 24.708], [5.18, 10.439, 24.762], [8.717, 9.462, 20.9], [3.429, 2.792, 22.755], [1.875, 5.59, 19.264], [3.431, 9.293, 24.338], [1.585, 9.408, 20.846], [6.928, 4.043, 24.34], [10.359, 3.103, 20.638], [10.247, 9.507, 18.908], [1.611, 4.163, 20.765], [3.431, 0.265, 22.948], [6.928, 1.356, 19.322], [8.679, 6.629, 23.238], [10.434, 8.043, 22.751], [8.717, 1.688, 21.129], [6.793, 6.655, 19.256], [10.431, 9.29, 24.339], [1.687, 1.635, 21.109], [3.432, 5.515, 22.951], [7.446, 9.281, 18.724], [3.402, 9.634, 19.176], [1.68, 6.629, 23.236], [10.457, 1.662, 19.207], [8.832, 0.318, 17.128], [2.374, 7.515, 15.878], [8.681, 7.998, 24.709], [8.68, 10.44, 24.767], [6.845, 2.926, 20.634], [1.752, 10.239, 17.321], [10.454, 4.686, 18.875], [10.432, 2.79, 22.758], [8.75, 0.43, 19.464], [10.44, 8.181, 20.573], [3.357, 2.997, 20.671], [3.486, 4.333, 19.086], [5.182, 1.38, 23.237], [3.432, 8.042, 22.753], [1.68, 5.188, 24.763], [5.18, 5.189, 24.764], [5.121, 5.52, 19.607], [1.681, 1.379, 23.239], [8.682, 2.748, 24.712], [2.55, 3.798, 15.0], [5.124, 4.129, 21.072], [8.677, 5.189, 24.766], [6.929, 5.515, 22.95], [1.656, 6.835, 21.039], [6.934, 8.044, 22.752], [1.68, 7.997, 24.707], [6.933, 0.267, 22.95], [1.682, 10.438, 24.765], [3.464, 8.234, 20.623], [10.43, 4.043, 24.342], [3.324, 1.631, 19.136], [5.15, 6.879, 21.171], [3.574, 6.846, 19.156], [8.683, 1.38, 23.241], [10.428, 5.515, 22.952], [5.395, 9.317, 20.613], [2.484, 2.259, 13.872], [5.986, 2.949, 15.956], [1.689, 5.14, 17.072], [1.057, 7.442, 18.667], [8.562, 4.119, 20.522], [7.312, 5.443, 16.812], [5.155, 0.711, 17.331], [8.585, 8.642, 17.321], [3.83, 2.546, 12.648], [8.816, 6.899, 21.012], [7.49, 8.432, 15.82], [9.046, 7.051, 18.055], [0.087, 4.006, 16.889], [8.472, 2.239, 15.09], [3.538, 1.387, 15.249], [7.589, 3.999, 15.799], [4.372, 2.284, 16.734], [9.721, 4.762, 15.534], [1.31, 8.489, 17.1], [10.215, 8.655, 16.166], [7.173, 4.62, 14.047], [8.755, 3.534, 17.51], [3.802, 8.907, 12.638], [5.068, 1.602, 21.059], [9.721, 0.976, 15.566], [3.008, 5.676, 15.446]]}, "structure_after_r2SCAN": {"cell_angstrom": [10.5, 10.5, 30.0], "elements": "O O O O O O Si O O O O O Si Si O O Si O O Si O O Si Si O O O Si O Si Si O O O O O Si O O O Si O O Si Si Si O Si Si Si Si Si O O Si Si O O O O O Si O O Si O O O O O O O Hf O Hf Hf O Hf Hf Hf O Hf O O O O O O O Hf Hf O Hf Hf O O O O Hf O O O Hf O O O O Hf O O O O O Hf O O O Hf Hf Hf O Hf O O O Hf Hf O O O O O O O O O O Hf Hf O O O Hf O O Nb O O O O O O Nb O O O O Nb O O Nb Te O Nb O O O O O Te Nb", "tags": "110111010000111101000011111101010110011010100010111110011111100110000001211121212222122121212111212211212112111221112111122221221122122221211122111111111111111111111111111", "positions_angstrom": [[10.364, 2.937, 10.997], [1.343, 9.125, 11.557], [5.738, 10.232, 6.346], [3.558, 5.7, 13.506], [1.961, 4.106, 12.063], [4.852, 2.01, 10.206], [6.43, 6.566, 7.574], [1.892, 6.67, 11.82], [1.25, 0.537, 7.459], [0.655, 1.933, 5.338], [3.642, 8.702, 6.784], [6.142, 5.999, 9.096], [7.248, 4.36, 12.449], [4.86, 6.415, 10.039], [10.082, 1.205, 9.099], [6.371, 9.549, 11.576], [0.728, 7.141, 7.975], [2.279, 1.944, 9.441], [9.621, 7.134, 5.428], [8.644, 1.46, 8.313], [10.139, 5.967, 7.732], [3.02, 0.403, 5.666], [2.902, 5.448, 12.044], [7.305, 0.168, 12.29], [6.113, 7.986, 13.666], [6.248, 1.392, 12.492], [9.867, 7.366, 11.431], [0.396, 3.717, 12.345], [0.461, 9.756, 5.233], [5.395, 8.45, 12.293], [0.999, 1.764, 8.496], [3.86, 5.317, 10.719], [2.16, 6.698, 7.323], [1.037, 7.46, 9.495], [6.609, 3.906, 18.964], [4.944, 6.432, 6.86], [1.363, 0.512, 5.842], [8.039, 2.43, 9.491], [7.893, 9.905, 13.63], [7.773, 0.113, 8.087], [3.655, 1.081, 9.615], [8.379, 9.39, 5.916], [8.234, 3.147, 12.102], [7.14, 9.61, 6.974], [4.124, 10.233, 6.723], [3.674, 7.267, 7.495], [7.809, 5.735, 11.804], [10.28, 2.947, 6.323], [0.904, 7.666, 11.067], [7.59, 8.368, 14.186], [2.697, 9.857, 12.045], [8.867, 2.256, 10.92], [10.135, 5.097, 12.761], [0.056, 8.493, 7.38], [9.87, 8.713, 5.927], [5.254, 2.424, 11.728], [2.217, 0.442, 13.121], [8.577, 0.721, 11.44], [5.862, 3.92, 11.761], [8.716, 7.296, 13.722], [0.61, 2.601, 13.511], [9.252, 5.818, 6.376], [8.962, 2.128, 6.861], [5.404, 7.223, 11.288], [9.148, 6.368, 12.463], [9.746, 4.379, 5.732], [3.961, 7.389, 9.09], [6.796, 8.162, 7.637], [7.65, 5.815, 6.782], [4.055, 0.388, 8.217], [0.745, 3.134, 7.639], [3.375, 10.459, 10.711], [5.268, 6.413, 23.21], [4.561, 5.389, 16.309], [5.133, 0.185, 19.327], [8.346, 5.055, 18.771], [5.267, 2.529, 24.684], [7.181, 7.944, 20.595], [3.517, 3.825, 24.314], [1.766, 0.161, 19.401], [1.768, 2.53, 24.686], [7.019, 9.076, 24.311], [10.518, 0.046, 22.925], [7.017, 2.575, 22.729], [0.588, 2.067, 16.343], [5.27, 7.781, 24.681], [5.267, 10.221, 24.736], [8.812, 9.263, 20.871], [3.516, 2.574, 22.729], [1.962, 5.402, 19.24], [3.518, 9.076, 24.311], [1.651, 9.219, 20.818], [7.015, 3.825, 24.313], [10.455, 2.899, 20.625], [10.305, 9.288, 18.842], [1.699, 3.963, 20.738], [3.518, 0.047, 22.922], [7.015, 1.153, 19.29], [8.766, 6.411, 23.211], [10.521, 7.826, 22.725], [8.801, 1.483, 21.1], [6.882, 6.457, 19.247], [10.518, 9.073, 24.312], [1.777, 1.442, 21.088], [3.519, 5.298, 22.924], [7.54, 9.08, 18.699], [3.48, 9.435, 19.16], [1.767, 6.411, 23.209], [10.548, 1.459, 19.195], [8.93, 0.18, 17.108], [2.507, 7.415, 15.903], [8.768, 7.78, 24.682], [8.767, 10.222, 24.74], [6.936, 2.718, 20.61], [1.832, 10.114, 17.313], [10.556, 4.505, 18.836], [10.518, 2.573, 22.731], [8.837, 0.238, 19.437], [10.538, 7.977, 20.54], [3.448, 2.803, 20.651], [3.573, 4.137, 19.062], [5.269, 1.162, 23.211], [3.519, 7.824, 22.727], [1.767, 4.971, 24.736], [5.267, 4.971, 24.738], [5.211, 5.319, 19.588], [1.767, 1.161, 23.213], [8.769, 2.531, 24.686], [2.59, 3.727, 14.983], [5.216, 3.922, 21.051], [8.764, 4.971, 24.74], [7.016, 5.297, 22.924], [1.749, 6.634, 21.012], [7.021, 7.826, 22.726], [1.767, 7.78, 24.68], [7.02, 0.049, 22.923], [1.768, 10.221, 24.739], [3.554, 8.03, 20.601], [10.516, 3.825, 24.315], [3.416, 1.441, 19.118], [5.232, 6.676, 21.145], [3.668, 6.656, 19.135], [8.77, 1.163, 23.214], [10.515, 5.298, 22.926], [5.49, 9.111, 20.563], [2.548, 2.224, 13.833], [6.052, 2.773, 15.927], [1.768, 5.034, 17.046], [1.139, 7.261, 18.65], [8.66, 3.91, 20.498], [7.342, 5.26, 16.818], [5.201, 0.551, 17.288], [8.702, 8.478, 17.307], [3.914, 2.51, 12.618], [8.919, 6.688, 20.958], [7.581, 8.38, 15.797], [9.113, 6.847, 17.967], [0.174, 3.891, 16.838], [8.565, 2.102, 15.096], [3.637, 1.316, 15.162], [7.653, 3.85, 15.784], [4.444, 2.126, 16.692], [9.784, 4.636, 15.496], [1.414, 8.357, 17.112], [10.334, 8.495, 16.151], [7.207, 4.526, 14.045], [8.859, 3.403, 17.468], [3.885, 8.919, 12.638], [5.158, 1.388, 21.023], [9.808, 0.842, 15.562], [3.103, 5.59, 15.444]]}, "run_times": ["melt and quench of 2 cells with the learned potential PET-MAD, 64 runs (171 atoms): 3,088 to 7,959 s each on 4 vCPUs (AMD EPYC, Intel Xeon).", "r²SCAN relaxation, 128 runs (171 atoms): 127 to 1,144 s each on 16 vCPUs (AMD EPYC, Intel Xeon).", "HSE06 single point, 4 runs (171 atoms): 452 to 833 s each on 16 vCPUs (AMD EPYC, Intel Xeon)."]}